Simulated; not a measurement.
{"formula": "BeH2", "space_group": "Ibam", "property": "the elastic constants, and the bulk, shear and Young's moduli", "method": {"name": "small strains, starting from the crystal as relaxed in revPBE+D3", "program": "our DFT code", "run_in": "revPBE+D3", "as_run": ["Our DFT code strained the relaxed crystal, in revPBE+D3."], "in_general": "The cell is strained slightly along each independent direction, its atoms are relaxed, and the elastic constants are read from the stresses, in the ground state's own method and magnetic order. The moduli are Hill's means for a dense polycrystal at 0 K. They say how a perfect crystal gives at first, and nothing of when it yields or breaks. Our DFT code, VASP or ABINIT gives the forces and stresses, and our own scripts fit the constants to them. Outside our DFT code they also relax the atoms, and they correct VASP's stress for its cutoff."}, "notes": ["Our DFT code strained the relaxed crystal, in revPBE+D3."], "structure": {"cell": {"a": 3.867, "b": 8.584, "c": 7.401}, "sites": [["Be", "4a", 0, 0, 0.25], ["Be", "8j", 0.1242, 0.1683, 0], ["H", "8j", 0.2434, 0.8227, 0], ["H", "16k", 0.248, 0.0906, 0.1554]], "relaxed_in": "revPBE+D3", "starting_structure": "a measured one from the Crystallography Open Database"}, "values": {"bulk_modulus_in_GPa": 31, "shear_modulus_in_GPa": 31, "Young's_modulus_in_GPa": 70}, "notes_on_the_results": {"notes": ["Elastic constants in GPa (atoms relaxed under strains of about 1%, x along a and y in the plane of a and b): C₁₁ = 68.0, C₁₂ = 2.5, C₁₃ = 2.4, C₂₂ = 81.9, C₂₃ = 12.6, C₃₃ = 99.9, C₄₄ = 34.8, C₅₅ = 19.3, C₆₆ = 30.8.", "A polycrystal, by Hill's mean: bulk modulus 31.0 GPa, shear modulus 31.3 GPa, Young's modulus 70.3 GPa, Poisson's ratio 0.12."]}, "run_times": {"this_calculation": ["Our DFT code, revPBE+D3 relaxation in a fixed cell for the elastic constants, 6 runs (18 atoms, 144 k-points): from 6 s (5 steps) to 9 s (4 steps) on 16 vCPUs, summing to 44 s.", "Our DFT code, revPBE+D3 relaxation in a fixed cell for the elastic constants (18 atoms, 144 k-points, 1 step): 4 s on 4 vCPUs (AMD EPYC).", "Together these used 12 vCPU-minutes."]}}